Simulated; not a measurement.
{"formula": "AgCuHgGeSe4", "space_group": "I-4", "property": "lattice thermal conductivity", "of": {"temperature_K": 600}, "method": {"name": "the phonons' Boltzmann equation with three-phonon, four-phonon and isotope scattering but none by electrons, and wave-like tunnelling between branches, on forces from r²SCAN+rVV10", "program": "The DFT code, phono3py 4.13 and FourPhonon 1.3, with our own scripts for the force constants", "known_error": "In our tests near 300 K, some in PBEsol, crystals that were too anharmonic for this method or had imaginary modes came out at 0.3 to 4 times the measured value."}, "notes": ["Ag and Cu are ordered here on sites with like surroundings, over which a real sample may mix them at random. The conductivity is the ordered model's. Scattering by disorder is left out, so the disordered alloy's may be several times lower, above all where it mixes unlike masses.", "The supercells' electrons are smeared by 0.2 eV, which weakens any anomaly that comes from the Fermi surface.", "Wavevectors q are in the reciprocal axes of the conventional cell.", "The values leave out spin–orbit coupling.", "The remaining notes are on the crystal's structure and ground state.", "r²SCAN+rVV10 puts Cu's and Ag's filled d levels too high, so such a compound's gap is typically 0.6 to 1.1 eV too narrow, and can close."], "caution": "Some of these results are doubtful; see the notes after them.", "structure": {"cell": {"a": 5.894, "c": 11.236}, "sites": [["Ag", "2a", 0, 0, 0], ["Cu", "2b", 0, 0, 0.5], ["Hg", "2c", 0, 0.5, 0.25], ["Ge", "2d", 0, 0.5, 0.75], ["Se", "8g", 0.2117, 0.2559, 0.6209]], "relaxed_in": "r²SCAN+rVV10", "starting_structure": "a calculated one from the Open Quantum Materials Database"}, "values": {"conductivity_W_per_m_K": null}, "ground_state": {"method": "r²SCAN+rVV10", "program": "dft", "energy_above_hull_meV_per_atom": 12, "magnetic_order": "none"}, "notes_on_the_results": {"notes": ["The conductivity isn't settled, since in displacements as large as thermal motion's at 600 K the cubic forces are 34.2% of the harmonic ones, and we trust force constants of the lattice at rest only up to 30%. The fitted force constants give no imaginary phonon.", "Its phonons' widths are on average 15.2% of their frequencies, counting none as over 100%, where we trust this perturbation theory only up to 8%. Without four-phonon scattering, whose calculated rates are unsure once they are so high, the mean width would be 8.8%. The solution itself came to 0.36 W/(m K), as a mean over directions. That and the figures below may be far off, and count as no values. In our tests, crystals that were too anharmonic mostly came out at 0.4 to 0.9 times their measured conductivities, but CuI at 4 times. The force constants were fitted to the forces in 178 randomly displaced supercells, without the long-range forces of Born charges, which need a gap.", "By direction, the solution came to 0.38 W/(m K) in the plane of a and b, and 0.32 along c.", "In r²SCAN+rVV10 the crystal has no gap, or one of under 0.1 eV. Heat that electrons carry, which is most of a good metal's, is left out, and so is their scattering of phonons. In our test, InAs, InSb and black phosphorus, whose calculated gaps are under 0.1 eV, came within 13% of their measured conductivities. Cu, TiC and θ-TaN came within 15% of the lattice's part in published calculations that have that scattering, but W was 4 times as high. Al was about 2 to 3.5 times as high as published even without it. TiN, HfN, TaC and NbC, which were checked for their high values, were 4 to 9 times as high as published lattice parts.", "The heat capacity is 1.68 MJ/(m³ K). In displacements as large as classical thermal motion's, the cubic forces are 34% of the harmonic ones. The strongest bonds set that figure, which says little of a loosely held atom. Over all the modes, most of which carry little heat, the phonons' widths are on average 15.2% of their frequencies, and would be 8.8% without four-phonon scattering. Four-phonon collisions make 45% of the scattering of those that carry the heat.", "Half of the heat is carried by phonons below 28 cm⁻¹, and nine tenths below 95, in a spectrum that reaches 270 and whose widest gap runs from 205 to 247. Half is carried by free paths of over 2.2 nm, in modes that hold 0.95% of the heat capacity. Half is carried by phonons that are faster than 1.4 km/s, and half by those that live longer than 1.6 ps. These medians follow whichever modes still carry the heat, so more scattering can raise them.", "By frequency, in steps of 20 cm⁻¹ from zero, the shares of the heat are 40, 22, 12, 5, 13 and 3%, with 4% above 120. By branch, counted from the lowest at each wavevector, the first 6 carry 26, 20, 4, 4, 11 and 6%, and the other 18 together 29%.", "These are the 8 modes with the largest shares of the heat on this mesh of 1,210 wavevectors, each with its number of equivalent wavevectors, its frequency, speed and lifetime, and their joint share: branch 2 at q = (1/11, 0, 0), ×4, 10 cm⁻¹, 1.9 km/s, 25 ps, 5.6%; branch 1 at q = (1/11, 0, 0), ×4, 9 cm⁻¹, 1.8 km/s, 20 ps, 4.0%; branch 1 at q = (1/11, 0, 1/5), ×8, 9 cm⁻¹, 1.2 km/s, 23 ps, 3.8%; branch 1 at q = (1/11, 1/11, 0), ×4, 9 cm⁻¹, 1.3 km/s, 34 ps, 3.1%; branch 1 at q = (1/11, 1/11, 1/5), ×8, 13 cm⁻¹, 1.2 km/s, 18 ps, 3.0%; branch 2 at q = (1/11, 0, 1/5), ×8, 14 cm⁻¹, 1.6 km/s, 8.6 ps, 2.8%; branch 2 at q = (1/11, 1/11, 1/5), ×8, 14 cm⁻¹, 1.4 km/s, 13 ps, 2.6%; branch 5 at q = (1/11, 0, 1/5), ×8, 28 cm⁻¹, 2.6 km/s, 2.8 ps, 2.3%. The modes nearest Γ also stand for the longer waves that the mesh misses, so their shares, and those of the lowest frequencies, depend on the mesh. The four-phonon rates are sampled at random, so the lifetime and share of a mode that is scattered mostly that way can be far off.", "It would be 64% higher without four-phonon scattering, the same with one isotope of each element, and the same by relaxation times, which treat every collision as resisting the flow. Tunnelling between modes gives 48% of it, or 0.17 W/(m K), which is left out of the shares of the heat above. Our own correction for the longest sound waves, which phono3py's mesh samples poorly, gives 6% of the conductivity. In grains of 100 nm, whose walls scatter every phonon, it is 0.34 W/(m K), or 94% as much. Of the heat in those grains, tunnelling aside, half is carried below 31 cm⁻¹ and nine tenths below 97, and the lowest three branches carry 46%. With the bulk crystal's tunnelling, the conductivity within such a grain is 0.36 W/(m K) along a, 0.36 along b and 0.30 along c. Tunnelling isn't calculated again for the mean values without four-phonon scattering, with one isotope of each element and in grains, but is held at 0.17 W/(m K).", "By the fitted force constants, the lowest optical mode at Γ is 21 cm⁻¹, moving the atoms mostly perpendicular to c, with 42% of its kinetic energy on Hg, 26% on Se and 25% on Ag; and the lowest mode of the waves that double the cell, at the zone-boundary point q = (0, 0, 1), is 23 cm⁻¹, moving the atoms mostly perpendicular to c, with 65% of its kinetic energy on Hg, 21% on Se and 13% on Ag. Under 40 cm⁻¹ the fit can be off by tens of cm⁻¹, and can hide a weak instability.", "At 600 K its phonons are strongly damped. Heat then also shifts their frequencies, which is left out, and can change the value by a third or more.", "A separate calculation of its harmonic spectrum, by frozen waves, found no imaginary mode at its own wavevectors."]}, "run_times": {"this_property": ["Drawing of randomly displaced supercells: 2 s on 4 vCPUs (Intel Xeon).", "r²SCAN+rVV10 single point, 112 runs: from 44 s (24 atoms, 36 k-points) to 9.4 min (40 atoms, 30 k-points) on 4 vCPUs, summing to 4.0 h.", "r²SCAN+rVV10 single point, 13 runs: from 3 s (32 atoms, 3×3×3 k-mesh) to 5 s (40 atoms, 60 k-points) on one H100 GPU, summing to 49 s.", "r²SCAN+rVV10 single point, 57 runs: from 18 s (24 atoms, 36 k-points) to 88 s (40 atoms, 30 k-points) on 16 vCPUs, summing to 30 min.", "phono3py and FourPhonon, phonon Boltzmann transport with three-phonon scattering and randomly sampled four-phonon processes, after a fit of force constants to given forces (8 atoms, 1,210 three-phonon q-points): 2.5 min on 16 vCPUs (AMD EPYC).", "Together these used 25 vCPU-hours and 49 s of an H100."]}}